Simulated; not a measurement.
{"formula": "TlHg2MoF6", "space_group": "Immm", "property": "magnetic ground state among collinear orders", "method": {"name": "r²SCAN+U (U = 2.7 eV on Mo)", "program": "dft", "known_error": "On oxides and halides with a U in our tests, it told rightly whether a magnet has a net moment or is an antiferromagnet in 158 of 184, missed measured ordered moments by 0.3 μB on average, and gave an order to 10 of 11 that really have none. Its competing phases and elements may have used any of our builds. Put on one zero, their energies agreed within 0.13 meV per atom in nine of ten, but about one magnetic run in fifty ended in another state."}, "notes": ["The moments are spins alone, and a site's is that within a sphere whose radius is about 0.4 of its atom's shortest bond. That holds only a third to three quarters of a 4d or 5d ion's spin.", "A label such as F1 counts that element's sites, in the structure's order.", "The values with spin–orbit coupling rest on a further run, with no atom moved and the spins started along c. All the others leave it out.", "The gap in r²SCAN+U may be too narrow, but a U on Mo or W can also open a gap in a crystal that is really a metal.", "A U can give moments to a compound with one d electron that really has none, as it does the metal SrVO₃, and VO₂, whose ions really pair."], "caution": "Some of these results are doubtful; see the notes after them.", "values": {"magnetic_order": "ferromagnetic", "kind_of_order_is_decided_in_this_method": false, "net_moment_μB_per_formula_unit": 1.0, "magnetisation_T": 0.054, "site_moments_μB": {"Mo": 0.54, "F1": 0.03}, "with_spin_orbit": {"sizes_of_spin_moments_μB": {"Mo": 0.54}, "net_spin_moment_μB_per_formula_unit": 1.0}, "without_it_on_the_same_k_points": {"sizes_of_spin_moments_μB": {"Mo": 0.54}, "net_spin_moment_μB_per_formula_unit": 1.0}, "list_of_orders": [{"order": "spins opposed in all of the Mo–Mo pairs at 6.01 Å, half at 6.76 Å and all at 7.50 Å", "energy_meV_per_magnetic_atom": -0.1}, {"order": "spins opposed in all of the Mo–Mo pairs at 6.01 Å, half at 6.76 Å and none at 7.50 Å", "energy_meV_per_magnetic_atom": -0.1}, {"order": "spins opposed in none of the Mo–Mo pairs at 6.01 Å, half at 6.76 Å and all at 7.50 Å", "energy_meV_per_magnetic_atom": 0.0}, {"order": "parallel spins", "energy_meV_per_magnetic_atom": 0}]}, "structure": {"cell": {"a": 6.015, "b": 7.496, "c": 9.509}, "sites": [["Tl", "2a", 0, 0, 0], ["Hg", "4j", 0.5, 0, 0.1957], ["Mo", "2c", 0.5, 0.5, 0], ["F", "4i", 0, 0, 0.2986], ["F", "8n", 0.2724, 0.3275, 0]], "relaxed_in": "r²SCAN+U (U = 2.7 eV on Mo)", "starting_structure": "a calculated one from the Alexandria database"}, "ground_state": {"method": "r²SCAN+U", "program": "dft", "energy_above_hull_meV_per_atom": 101}, "notes_on_the_results": {"notes": ["By their coarse meshes of k-points, the list's energies can be several meV off.", "The lowest orders that were compared lie within 1 meV per magnetic atom of each other, so in this method the crystal would order only below about 10 K, if at all, unless other pairs of spins couple more strongly.", "The magnetic order is undecided, since the lowest states are too close to rank with confidence. One of them has opposed spins and no net moment, and the values are for another.", "No state is clearly lower than this one, of those found from six collinear starts. The list's distances and energies, per Mo, are from rougher runs with fewer k-points, on the structure relaxed from parallel spins. With the full k-points, and relaxed only where that promised a gain, the best other state lies 0.1 meV per Mo lower. That is so slight that parallel spins are shown by convention. The gap depends on the order: in r²SCAN+U and on the same k-points, another state, with opposed spins and no net moment, has a gap that is 0.10 eV wider. The list leaves out further states, from 0.0 up.", "The electrons with a U may settle in several states, and this is the lowest that a search found in this cell."]}}